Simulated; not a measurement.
{"series": "the reactions of one bond (at Al200–O114, one of the stack's own Al–O bonds) in a stack of Al₂O₃ on Ga-terminated GaAs(001), by the reagent", "what_changes": "the reagent", "about": "These values are gathered from the members' own records, and the series may have further members that aren't given here. A pair of members is compared in the methods that have both. The methods disagree on it if two put it in opposite orders, each by more than any stated margin, and it's otherwise too close to tell if one is within that margin. Signs are counted likewise. A percentage is null where the mean size is within the margin. Agreement between methods doesn't show that they're right.", "quantities": [{"quantity": "the barrier from the start, in eV", "methods_and_checks": ["Plane-wave PAW DFT, with waves that fade out about a cutoff of 510 eV and end at 561, the one k-point (¼, ¼, ¼) and 0.01 eV of Gaussian smearing. A learned potential proposed each route, and r²SCAN and HSE06 each relaxed its ends and its elastic band, unless a member's note says otherwise. The other hybrids are single points on HSE06's path, and the other functionals on r²SCAN's. Each member has its own lowest route, so the partner atoms can differ, as well as what the series changes. A route has a start and an end. Each is this route's own local minimum, with the reactants or the products side by side, and their lowest form can lie well under it. Against 10 measured activation energies of H₂'s reaction with dangling bonds and of the H's loss, with zero-point terms, HSE06 was 0.35 eV off on average (16% of their size). That missed our marks, but beat predicting no change between like cases. The others' mean misses were: HISS 0.36 eV (17%), r²SCAN 0.39 eV (18%). At the Si and Ge of a channel, its barriers counted from H₂ in the gas were on average 0.33 eV too low (21%), and its energies to free an H atom 0.48 eV too high (18%). Some of the measured barriers count from H₂ dissolved in the oxide, which could move that first error by 0.1 eV (6%) either way. Those are all in Si, SiGe, SiC or SiO₂, and no other material's, passivant's or step's energy was checked."], "members": [{"member": "HF", "note": "The step is Al–O + HF → Al–F + H–O. In HSE06 and r²SCAN no part of the molecule ends on the bond's own Al200. In HSE06 and r²SCAN an atom over 5 Å away moves by over 0.4 Å between the ends, so the energies may include a change in the stack itself. In HSE06 and r²SCAN the start lies under 0.03 eV below the top, and so is hardly a minimum.", "HSE06": 0.02, "HISS": 0.02, "r²SCAN": 0.02, "r²SCAN+rVV10": 0.02, "RPBE": 0.03}, {"member": "H₂", "note": "The step is Al–O + H₂ → Al–H + H–O.", "HSE06": 0.67, "HISS": 0.62, "r²SCAN": 0.77, "r²SCAN+rVV10": 0.77, "RPBE": 0.93}, {"member": "H₂O", "note": "The step is Al–O + H₂O → Al–OH + H–O.", "HSE06": 0.99, "HISS": 1.1, "r²SCAN": 1.03, "r²SCAN+rVV10": 1.02, "RPBE": 0.99}], "agreement": {"margin": 0.05, "all methods": {"on_each_member's_sign": {"agree": 2, "disagree": 0, "too_close_to_tell": 1}, "on_each_pair's_order": {"agree": 3, "disagree": 0}}, "HISS against HSE06": {"on_each_member's_sign": {"agree": 2, "disagree": 0, "too_close_to_tell": 1}, "on_each_pair's_order": {"agree": 3, "disagree": 0}, "mean_difference": 0.02, "mean_absolute_difference_as_percent_of_the_mean_size": 9.5, "mean_absolute_difference_in_changes_between_members_as_percent_of_their_mean_size": 16.5}, "r²SCAN against HSE06": {"on_each_member's_sign": {"agree": 2, "disagree": 0, "too_close_to_tell": 1}, "on_each_pair's_order": {"agree": 3, "disagree": 0}, "mean_difference": 0.0467, "mean_absolute_difference_as_percent_of_the_mean_size": 8.3, "mean_absolute_difference_in_changes_between_members_as_percent_of_their_mean_size": 10.3}, "r²SCAN+rVV10 against HSE06": {"on_each_member's_sign": {"agree": 2, "disagree": 0, "too_close_to_tell": 1}, "on_each_pair's_order": {"agree": 3, "disagree": 0}, "mean_difference": 0.0433, "mean_absolute_difference_as_percent_of_the_mean_size": 7.7, "mean_absolute_difference_in_changes_between_members_as_percent_of_their_mean_size": 10.3}, "RPBE against HSE06": {"on_each_member's_sign": {"agree": 2, "disagree": 0, "too_close_to_tell": 1}, "on_each_pair's_order": {"agree": 3, "disagree": 0}, "mean_difference": 0.09, "mean_absolute_difference_as_percent_of_the_mean_size": 16.1, "mean_absolute_difference_in_changes_between_members_as_percent_of_their_mean_size": 26.8}}}, {"quantity": "the reverse barrier, in eV", "methods_and_checks": ["Plane-wave PAW DFT, with waves that fade out about a cutoff of 510 eV and end at 561, the one k-point (¼, ¼, ¼) and 0.01 eV of Gaussian smearing. A learned potential proposed each route, and r²SCAN and HSE06 each relaxed its ends and its elastic band, unless a member's note says otherwise. The other hybrids are single points on HSE06's path, and the other functionals on r²SCAN's. Each member has its own lowest route, so the partner atoms can differ, as well as what the series changes. A route has a start and an end. Each is this route's own local minimum, with the reactants or the products side by side, and their lowest form can lie well under it. Against 10 measured activation energies of H₂'s reaction with dangling bonds and of the H's loss, with zero-point terms, HSE06 was 0.35 eV off on average (16% of their size). That missed our marks, but beat predicting no change between like cases. The others' mean misses were: HISS 0.36 eV (17%), r²SCAN 0.39 eV (18%). At the Si and Ge of a channel, its barriers counted from H₂ in the gas were on average 0.33 eV too low (21%), and its energies to free an H atom 0.48 eV too high (18%). Some of the measured barriers count from H₂ dissolved in the oxide, which could move that first error by 0.1 eV (6%) either way. Those are all in Si, SiGe, SiC or SiO₂, and no other material's, passivant's or step's energy was checked."], "members": [{"member": "HF", "note": "The step is Al–O + HF → Al–F + H–O. In HSE06 and r²SCAN no part of the molecule ends on the bond's own Al200. In HSE06 and r²SCAN an atom over 5 Å away moves by over 0.4 Å between the ends, so the energies may include a change in the stack itself. In HSE06 and r²SCAN the start lies under 0.03 eV below the top, and so is hardly a minimum.", "HSE06": 1.57, "HISS": 1.78, "r²SCAN": 1.58, "r²SCAN+rVV10": 1.56, "RPBE": 1.41}, {"member": "H₂", "note": "The step is Al–O + H₂ → Al–H + H–O.", "HSE06": 0.23, "HISS": 0.09, "r²SCAN": 0.24, "r²SCAN+rVV10": 0.25, "RPBE": 0.47}, {"member": "H₂O", "note": "The step is Al–O + H₂O → Al–OH + H–O.", "HSE06": 0.1, "HISS": 0.14, "r²SCAN": 0.09, "r²SCAN+rVV10": 0.09, "RPBE": 0.09}], "agreement": {"margin": 0.05, "all methods": {"on_each_member's_sign": {"agree": 3, "disagree": 0}, "on_each_pair's_order": {"agree": 2, "disagree": 0, "too_close_to_tell": 1}}, "HISS against HSE06": {"on_each_member's_sign": {"agree": 3, "disagree": 0}, "on_each_pair's_order": {"agree": 2, "disagree": 0, "too_close_to_tell": 1}, "mean_difference": 0.0367, "mean_absolute_difference_as_percent_of_the_mean_size": 20.5, "mean_absolute_difference_in_changes_between_members_as_percent_of_their_mean_size": 23.8}, "r²SCAN against HSE06": {"on_each_member's_sign": {"agree": 3, "disagree": 0}, "on_each_pair's_order": {"agree": 3, "disagree": 0}, "mean_difference": 0.00333, "mean_absolute_difference_as_percent_of_the_mean_size": 1.6, "mean_absolute_difference_in_changes_between_members_as_percent_of_their_mean_size": 1.4}, "r²SCAN+rVV10 against HSE06": {"on_each_member's_sign": {"agree": 3, "disagree": 0}, "on_each_pair's_order": {"agree": 3, "disagree": 0}, "mean_difference": 0.0, "mean_absolute_difference_as_percent_of_the_mean_size": 2.1, "mean_absolute_difference_in_changes_between_members_as_percent_of_their_mean_size": 2.0}, "RPBE against HSE06": {"on_each_member's_sign": {"agree": 3, "disagree": 0}, "on_each_pair's_order": {"agree": 3, "disagree": 0}, "mean_difference": 0.0233, "mean_absolute_difference_as_percent_of_the_mean_size": 21.6, "mean_absolute_difference_in_changes_between_members_as_percent_of_their_mean_size": 27.2}}}, {"quantity": "the reaction energy, in eV", "methods_and_checks": ["Plane-wave PAW DFT, with waves that fade out about a cutoff of 510 eV and end at 561, the one k-point (¼, ¼, ¼) and 0.01 eV of Gaussian smearing. A learned potential proposed each route, and r²SCAN and HSE06 each relaxed its ends and its elastic band, unless a member's note says otherwise. The other hybrids are single points on HSE06's path, and the other functionals on r²SCAN's. Each member has its own lowest route, so the partner atoms can differ, as well as what the series changes. A route has a start and an end. Each is this route's own local minimum, with the reactants or the products side by side, and their lowest form can lie well under it. Against 10 measured activation energies of H₂'s reaction with dangling bonds and of the H's loss, with zero-point terms, HSE06 was 0.35 eV off on average (16% of their size). That missed our marks, but beat predicting no change between like cases. The others' mean misses were: HISS 0.36 eV (17%), r²SCAN 0.39 eV (18%). At the Si and Ge of a channel, its barriers counted from H₂ in the gas were on average 0.33 eV too low (21%), and its energies to free an H atom 0.48 eV too high (18%). Some of the measured barriers count from H₂ dissolved in the oxide, which could move that first error by 0.1 eV (6%) either way. Those are all in Si, SiGe, SiC or SiO₂, and no other material's, passivant's or step's energy was checked."], "members": [{"member": "HF", "note": "The step is Al–O + HF → Al–F + H–O. In HSE06 and r²SCAN no part of the molecule ends on the bond's own Al200. In HSE06 and r²SCAN an atom over 5 Å away moves by over 0.4 Å between the ends, so the energies may include a change in the stack itself. In HSE06 and r²SCAN the start lies under 0.03 eV below the top, and so is hardly a minimum.", "HSE06": -1.55, "HISS": -1.76, "r²SCAN": -1.56, "r²SCAN+rVV10": -1.53, "RPBE": -1.38}, {"member": "H₂", "note": "The step is Al–O + H₂ → Al–H + H–O.", "HSE06": 0.44, "HISS": 0.53, "r²SCAN": 0.53, "r²SCAN+rVV10": 0.53, "RPBE": 0.46}, {"member": "H₂O", "note": "The step is Al–O + H₂O → Al–OH + H–O.", "HSE06": 0.89, "HISS": 0.95, "r²SCAN": 0.94, "r²SCAN+rVV10": 0.93, "RPBE": 0.89}], "agreement": {"margin": 0.05, "all methods": {"on_each_member's_sign": {"agree": 3, "disagree": 0}, "on_each_pair's_order": {"agree": 3, "disagree": 0}}, "HISS against HSE06": {"on_each_member's_sign": {"agree": 3, "disagree": 0}, "on_each_pair's_order": {"agree": 3, "disagree": 0}, "mean_difference": -0.02, "mean_absolute_difference_as_percent_of_the_mean_size": 12.5, "mean_absolute_difference_in_changes_between_members_as_percent_of_their_mean_size": 12.3}, "r²SCAN against HSE06": {"on_each_member's_sign": {"agree": 3, "disagree": 0}, "on_each_pair's_order": {"agree": 3, "disagree": 0}, "mean_difference": 0.0433, "mean_absolute_difference_as_percent_of_the_mean_size": 5.2, "mean_absolute_difference_in_changes_between_members_as_percent_of_their_mean_size": 4.1}, "r²SCAN+rVV10 against HSE06": {"on_each_member's_sign": {"agree": 3, "disagree": 0}, "on_each_pair's_order": {"agree": 3, "disagree": 0}, "mean_difference": 0.05, "mean_absolute_difference_as_percent_of_the_mean_size": 5.2, "mean_absolute_difference_in_changes_between_members_as_percent_of_their_mean_size": 2.9}, "RPBE against HSE06": {"on_each_member's_sign": {"agree": 3, "disagree": 0}, "on_each_pair's_order": {"agree": 3, "disagree": 0}, "mean_difference": 0.0633, "mean_absolute_difference_as_percent_of_the_mean_size": 6.6, "mean_absolute_difference_in_changes_between_members_as_percent_of_their_mean_size": 7.0}}}, {"quantity": "the top's height over the separated reactants, with the site neutral, any molecule in the gas and any carrier at the band edge of GaAs, in eV", "methods_and_checks": ["Plane-wave PAW DFT, with waves that fade out about a cutoff of 510 eV and end at 561, the one k-point (¼, ¼, ¼) and 0.01 eV of Gaussian smearing. A learned potential proposed each route, and r²SCAN and HSE06 each relaxed its ends and its elastic band, unless a member's note says otherwise. The other hybrids are single points on HSE06's path, and the other functionals on r²SCAN's. Each member has its own lowest route, so the partner atoms can differ, as well as what the series changes. A route has a start and an end. Each is this route's own local minimum, with the reactants or the products side by side, and their lowest form can lie well under it. Against 10 measured activation energies of H₂'s reaction with dangling bonds and of the H's loss, with zero-point terms, HSE06 was 0.35 eV off on average (16% of their size). That missed our marks, but beat predicting no change between like cases. The others' mean misses were: HISS 0.36 eV (17%), r²SCAN 0.39 eV (18%). At the Si and Ge of a channel, its barriers counted from H₂ in the gas were on average 0.33 eV too low (21%), and its energies to free an H atom 0.48 eV too high (18%). Some of the measured barriers count from H₂ dissolved in the oxide, which could move that first error by 0.1 eV (6%) either way. Those are all in Si, SiGe, SiC or SiO₂, and no other material's, passivant's or step's energy was checked."], "members": [{"member": "HF", "note": "The step is Al–O + HF → Al–F + H–O. In HSE06 and r²SCAN no part of the molecule ends on the bond's own Al200. In HSE06 and r²SCAN an atom over 5 Å away moves by over 0.4 Å between the ends, so the energies may include a change in the stack itself. In HSE06 and r²SCAN the start lies under 0.03 eV below the top, and so is hardly a minimum.", "HSE06": 0.89, "HISS": 0.83, "r²SCAN": 0.63, "r²SCAN+rVV10": 0.44, "RPBE": 1.38}, {"member": "H₂", "note": "The step is Al–O + H₂ → Al–H + H–O.", "HSE06": 1.34, "HISS": 1.21, "r²SCAN": 1.36, "r²SCAN+rVV10": 1.26, "RPBE": 1.94}, {"member": "H₂O", "note": "The step is Al–O + H₂O → Al–OH + H–O.", "HSE06": 0.69, "HISS": 0.72, "r²SCAN": 0.42, "r²SCAN+rVV10": 0.15, "RPBE": 1.16}], "agreement": {"margin": 0.05, "all methods": {"on_each_member's_sign": {"agree": 3, "disagree": 0}, "on_each_pair's_order": {"agree": 3, "disagree": 0}}, "HISS against HSE06": {"on_each_member's_sign": {"agree": 3, "disagree": 0}, "on_each_pair's_order": {"agree": 3, "disagree": 0}, "mean_difference": -0.0533, "mean_absolute_difference_as_percent_of_the_mean_size": 7.5, "mean_absolute_difference_in_changes_between_members_as_percent_of_their_mean_size": 24.6}, "r²SCAN against HSE06": {"on_each_member's_sign": {"agree": 3, "disagree": 0}, "on_each_pair's_order": {"agree": 3, "disagree": 0}, "mean_difference": -0.17, "mean_absolute_difference_as_percent_of_the_mean_size": 18.8, "mean_absolute_difference_in_changes_between_members_as_percent_of_their_mean_size": 44.6}, "r²SCAN+rVV10 against HSE06": {"on_each_member's_sign": {"agree": 3, "disagree": 0}, "on_each_pair's_order": {"agree": 3, "disagree": 0}, "mean_difference": -0.357, "mean_absolute_difference_as_percent_of_the_mean_size": 36.6, "mean_absolute_difference_in_changes_between_members_as_percent_of_their_mean_size": 70.8}, "RPBE against HSE06": {"on_each_member's_sign": {"agree": 3, "disagree": 0}, "on_each_pair's_order": {"agree": 3, "disagree": 0}, "mean_difference": 0.52, "mean_absolute_difference_as_percent_of_the_mean_size": 53.4, "mean_absolute_difference_in_changes_between_members_as_percent_of_their_mean_size": 20.0}}}]}